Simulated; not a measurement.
{"formula": "SrRuSb2", "space_group": "P4/nmm", "property": "plasma frequency and Fermi velocity", "method": {"name": "r²SCAN+rVV10", "program": "The DFT code and BoltzTraP2 26.3.1", "known_error": "In our tests on 28 metals, its plasma frequencies missed the measured ones by 13% in the median and were mostly too high, most of all in the magnets Fe and FeSn, at 1.7 and 2.6 times the measured."}, "caution": "Some of these results are doubtful; see the notes after them.", "structure": {"origin_choice": 2, "cell": {"a": 4.387, "c": 10.895}, "sites": [["Sr", "2c", 0.25, 0.25, 0.253], ["Ru", "2a", 0.75, 0.25, 0], ["Sb", "2b", 0.75, 0.25, 0.5], ["Sb", "2c", 0.25, 0.25, 0.8734]], "relaxed_in": "r²SCAN+rVV10", "starting_structure": "a calculated one from the Alexandria database"}, "values": {"plasma_frequency_eV": null, "rms_fermi_velocity_1e5_m_per_s": null, "resistivity_times_mean_free_path_1e-16_ohm_m2": null}, "ground_state": {"method": "r²SCAN+rVV10", "program": "dft", "energy_above_hull_meV_per_atom": 79, "magnetic_order": "none"}, "notes_on_the_results": {"notes": ["The sums over the Fermi surface are at 300 K, without spin–orbit coupling. The plasma frequency is Drude's, unscreened. All electrons are taken to have one mean free path λ, which isn't calculated. Correlations that make electrons heavier are left out. The figures below failed a check, so they are only a guide, and aren't given as values.", "The plasma frequency is 5.46 eV in the ab plane and 0.84 along c, with a root mean square of 4.49. The root-mean-square velocity is 7.08 × 10⁵ m/s. On their own k-mesh, these sums have 0.40 states per eV and atom at the Fermi level.", "The resistivity times λ is 16.3 × 10⁻¹⁶ Ω m² in the ab plane and 194 along c, with a harmonic mean of 23.5.", "These figures aren't settled: between the two densest k-meshes that were used, the lowest, the middle and the highest plasma frequency differ by 0.00, 0.49 and 0.49 eV, and their root mean square by 9%.", "These figures fail our check of the slopes at some points, where the interpolated ones are about 14% too shallow."]}, "run_times": {"this_property": ["r²SCAN+rVV10 single point with band energies (8 atoms, 256 k-points, bands at 50 k-points): 22 s on 4 vCPUs (AMD EPYC).", "r²SCAN+rVV10 single point with band energies, 19 runs (8 atoms, 256 k-points): from 9 s (bands at 320 k-points) to 47 s (bands at 1,922 k-points) on 16 vCPUs (AMD EPYC), summing to 8.2 min.", "BoltzTraP2, band interpolation and Boltzmann transport, 5 runs (8 atoms, 7 bands): from 3 s (50 irreducible k-points) to 33 s (1,632 irreducible k-points) on 4 vCPUs (AMD EPYC), summing to 63 s.", "BoltzTraP2, band interpolation and Boltzmann transport, 2 runs (8 atoms, 7 bands): 1.7 min (4,301 irreducible k-points) and 15 min (11,532 irreducible k-points) on 32 vCPUs (AMD EPYC).", "Together these used 11 vCPU-hours."]}}